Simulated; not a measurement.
{"series": "Monolayers with Ca on the site of a cation", "what_changes": "the host", "about": "These values are gathered from the members' own records, and the series may have further members that aren't given here. A pair of members is compared in the methods that have both. The methods disagree on it if two put it in opposite orders, each by more than any stated margin, and it's otherwise too close to tell if one is within that margin. Signs are counted likewise. A percentage is null where the mean size is within the margin. Agreement between methods doesn't show that they're right.", "quantities": [{"quantity": "the neutral defect's formation energy, with every element from its own phase, in eV", "methods_and_checks": ["Plane-wave DFT, of single defects or pairs in free-standing monolayers, in cells of 72 to 252 sites at Γ, with no spin–orbit coupling. Each charge's lowest shape and spin was searched for, and charged cells are corrected to a lone defect. HSE06, r²SCAN+rVV10 and rev-vdW-DF2 are relaxed on their own lattices. The screened hybrid, whose exact exchange follows the sheet's screening, is a single point on HSE06's structure. X_Y is X on a site of Y, v a vacancy, ad an adatom and i an interstitial. The levels missed their lab check, by about 15% of the gap against 12 that were measured on substrates, and ordered those no better than chance. HSE06's type of doping was right in 24 of 26 cases. No formation energy was checked against a measurement."], "members": [{"member": "Ca_Mo in MoS₂", "HSE06": 3.78, "r²SCAN+rVV10": 2.97, "rev-vdW-DF2": 3.0}, {"member": "Ca_W in WS₂", "HSE06": 3.36, "r²SCAN+rVV10": 2.61, "rev-vdW-DF2": 2.62}, {"member": "Ca_W in WSe₂", "HSE06": 2.21, "r²SCAN+rVV10": 1.48, "rev-vdW-DF2": 1.55}, {"member": "Ca_Mo in MoSe₂", "HSE06": 2.71, "r²SCAN+rVV10": 1.98, "rev-vdW-DF2": 2.05}, {"member": "Ca_Mo in MoTe₂", "HSE06": 1.42, "r²SCAN+rVV10": 0.88, "rev-vdW-DF2": 1.04}, {"member": "Ca_B in h-BN", "note": "The defect bends or strains the whole cell, so its energies depend on the cell's size, and a substrate would change them.", "HSE06": 5.46, "r²SCAN+rVV10": 4.92, "rev-vdW-DF2": 4.7}, {"member": "Ca_Hf in HfS₂", "note": "The defect overlaps its images, so this value depends on the cell's size. In r²SCAN+rVV10 it moves by +0.37 eV from Γ to the zone's boundary. In r²SCAN+rVV10 and rev-vdW-DF2 a carrier spreads over the cell, unlike in HSE06. At the charge 0, r²SCAN+rVV10 has another shape or spin than HSE06, and rev-vdW-DF2 starts from that.", "HSE06": 3.1, "r²SCAN+rVV10": 2.96, "rev-vdW-DF2": 2.31}, {"member": "Ca_Pt in PtSe₂", "note": "Its reservoir is a metal that HSE06 suits poorly. The defect overlaps its images, so this value depends on the cell's size. In r²SCAN+rVV10 it moves by +0.17 eV from Γ to the zone's boundary.", "HSE06": -0.47, "r²SCAN+rVV10": -1.35, "rev-vdW-DF2": -1.39}, {"member": "Ca_Pd in PdSe₂", "note": "Its reservoir is a metal that HSE06 suits poorly. The defect bends or strains the whole cell, so its energies depend on the cell's size, and a substrate would change them.", "HSE06": -1.68, "r²SCAN+rVV10": -2.29, "rev-vdW-DF2": -2.07}], "agreement": {"margin": 0.1, "all methods": {"on_each_member's_sign": {"agree": 9, "disagree": 0}, "on_each_pair's_order": {"agree": 34, "disagree": 1, "too_close_to_tell": 1}}, "r²SCAN+rVV10 against HSE06": {"on_each_member's_sign": {"agree": 9, "disagree": 0}, "on_each_pair's_order": {"agree": 34, "disagree": 1, "too_close_to_tell": 1}, "mean_difference": -0.637, "mean_absolute_difference_as_percent_of_the_mean_size": 23.7, "mean_absolute_difference_in_changes_between_members_as_percent_of_their_mean_size": 9.4}, "rev-vdW-DF2 against HSE06": {"on_each_member's_sign": {"agree": 9, "disagree": 0}, "on_each_pair's_order": {"agree": 36, "disagree": 0}, "mean_difference": -0.676, "mean_absolute_difference_as_percent_of_the_mean_size": 25.1, "mean_absolute_difference_in_changes_between_members_as_percent_of_their_mean_size": 8.0}}}, {"quantity": "the (+1/0) level, in eV above the middle of each method's own gap", "methods_and_checks": ["Plane-wave DFT, of single defects or pairs in free-standing monolayers, in cells of 72 to 252 sites at Γ, with no spin–orbit coupling. Each charge's lowest shape and spin was searched for, and charged cells are corrected to a lone defect. HSE06, r²SCAN+rVV10 and rev-vdW-DF2 are relaxed on their own lattices. The screened hybrid, whose exact exchange follows the sheet's screening, is a single point on HSE06's structure. X_Y is X on a site of Y, v a vacancy, ad an adatom and i an interstitial. The levels missed their lab check, by about 15% of the gap against 12 that were measured on substrates, and ordered those no better than chance. HSE06's type of doping was right in 24 of 26 cases. No formation energy was checked against a measurement."], "members": [{"member": "Ca_Mo in MoS₂", "note": "HSE06's gap is 2.22 eV.", "HSE06": -1.06, "screened hybrid": -1.04, "r²SCAN+rVV10": -1.02, "rev-vdW-DF2": -0.97}, {"member": "Ca_W in WS₂", "note": "HSE06's gap is 2.36 eV. The defect overlaps its images, so this value depends on the cell's size. In r²SCAN+rVV10 it moves by -0.13 eV from Γ to the zone's boundary.", "HSE06": -1.14, "screened hybrid": -1.11, "r²SCAN+rVV10": -1.07, "rev-vdW-DF2": -1.04}, {"member": "Ca_W in WSe₂", "note": "HSE06's gap is 2.08 eV.", "HSE06": -1.0, "screened hybrid": -0.98, "r²SCAN+rVV10": -0.94, "rev-vdW-DF2": -0.92}, {"member": "Ca_Mo in MoSe₂", "note": "HSE06's gap is 1.98 eV.", "HSE06": -0.97, "screened hybrid": -0.94, "r²SCAN+rVV10": -0.91, "rev-vdW-DF2": -0.87}, {"member": "Ca_Mo in MoTe₂", "note": "HSE06's gap is 1.57 eV.", "HSE06": -0.83, "screened hybrid": -0.79, "r²SCAN+rVV10": -0.75, "rev-vdW-DF2": -0.69}, {"member": "Ca_B in h-BN", "note": "HSE06's gap is 5.67 eV.", "HSE06": -2.47, "screened hybrid": -2.31, "r²SCAN+rVV10": -2.64, "rev-vdW-DF2": -2.42}, {"member": "Ca_Hf in HfS₂", "note": "HSE06's gap is 2.18 eV. The defect overlaps its images, so this value depends on the cell's size. In r²SCAN+rVV10 it moves by +0.26 eV from Γ to the zone's boundary. In HSE06 and the screened hybrid the perfect sheet's own level for trapped holes is deeper than this one or within 0.2 eV of it, so in this step the defect holds them little better, if at all. In r²SCAN+rVV10 and r²SCAN+rVV10 with spin–orbit coupling a carrier spreads over the cell, unlike in HSE06. At the charge 0, r²SCAN+rVV10 has another shape or spin than HSE06, and rev-vdW-DF2 starts from that. At the charge +1 the carrier is lower when spread over the cell in HSE06 and r²SCAN+rVV10, where a higher state that holds it is counted. In HSE06 the charge +1 is never the lowest (negative U).", "HSE06": -1.27, "screened hybrid": -1.34, "r²SCAN+rVV10": -1.36}, {"member": "Ca_Pt in PtSe₂", "note": "HSE06's gap is 1.98 eV.", "HSE06": -1.04, "screened hybrid": -0.92, "r²SCAN+rVV10": -0.83, "rev-vdW-DF2": -0.69}, {"member": "Ca_Pd in PdSe₂", "note": "No such level was found in or near the gap."}], "agreement": {"margin": 0.1, "all methods": {"on_each_member's_sign": {"agree": 8, "disagree": 0}, "on_each_pair's_order": {"agree": 19, "disagree": 0, "too_close_to_tell": 9}}, "screened hybrid against HSE06": {"on_each_member's_sign": {"agree": 8, "disagree": 0}, "on_each_pair's_order": {"agree": 20, "disagree": 0, "too_close_to_tell": 8}, "mean_difference": 0.0437, "mean_absolute_difference_as_percent_of_the_mean_size": 5.0, "mean_absolute_difference_in_changes_between_members_as_percent_of_their_mean_size": 16.2}, "r²SCAN+rVV10 against HSE06": {"on_each_member's_sign": {"agree": 8, "disagree": 0}, "on_each_pair's_order": {"agree": 19, "disagree": 0, "too_close_to_tell": 9}, "mean_difference": 0.0325, "mean_absolute_difference_as_percent_of_the_mean_size": 8.0, "mean_absolute_difference_in_changes_between_members_as_percent_of_their_mean_size": 26.8}, "rev-vdW-DF2 against HSE06": {"on_each_member's_sign": {"agree": 7, "disagree": 0}, "on_each_pair's_order": {"agree": 12, "disagree": 0, "too_close_to_tell": 9}, "mean_difference": 0.13, "mean_absolute_difference_as_percent_of_the_mean_size": 10.7, "mean_absolute_difference_in_changes_between_members_as_percent_of_their_mean_size": 19.4}}}, {"quantity": "the (0/-1) level, in eV above the middle of each method's own gap", "methods_and_checks": ["Plane-wave DFT, of single defects or pairs in free-standing monolayers, in cells of 72 to 252 sites at Γ, with no spin–orbit coupling. Each charge's lowest shape and spin was searched for, and charged cells are corrected to a lone defect. HSE06, r²SCAN+rVV10 and rev-vdW-DF2 are relaxed on their own lattices. The screened hybrid, whose exact exchange follows the sheet's screening, is a single point on HSE06's structure. X_Y is X on a site of Y, v a vacancy, ad an adatom and i an interstitial. The levels missed their lab check, by about 15% of the gap against 12 that were measured on substrates, and ordered those no better than chance. HSE06's type of doping was right in 24 of 26 cases. No formation energy was checked against a measurement."], "members": [{"member": "Ca_Mo in MoS₂", "note": "HSE06's gap is 2.22 eV.", "HSE06": -0.05, "screened hybrid": -0.04, "r²SCAN+rVV10": -0.03, "rev-vdW-DF2": -0.06}, {"member": "Ca_W in WS₂", "note": "HSE06's gap is 2.36 eV.", "HSE06": -0.08, "screened hybrid": -0.08, "r²SCAN+rVV10": -0.06, "rev-vdW-DF2": -0.1}, {"member": "Ca_W in WSe₂", "note": "HSE06's gap is 2.08 eV.", "HSE06": -0.16, "screened hybrid": -0.14, "r²SCAN+rVV10": -0.09, "rev-vdW-DF2": -0.08}, {"member": "Ca_Mo in MoSe₂", "note": "HSE06's gap is 1.98 eV.", "HSE06": -0.17, "screened hybrid": -0.14, "r²SCAN+rVV10": -0.08, "rev-vdW-DF2": -0.06}, {"member": "Ca_Mo in MoTe₂", "note": "HSE06's gap is 1.57 eV.", "HSE06": -0.28, "screened hybrid": -0.23, "r²SCAN+rVV10": -0.2, "rev-vdW-DF2": -0.11}, {"member": "Ca_B in h-BN", "note": "HSE06's gap is 5.67 eV.", "HSE06": -0.39, "screened hybrid": -0.15, "r²SCAN+rVV10": -0.52, "rev-vdW-DF2": -0.35}, {"member": "Ca_Hf in HfS₂", "note": "HSE06's gap is 2.18 eV. A carrier spreads over the cell at one of the two charges, so this value depends on the cell's size. In r²SCAN+rVV10 it moves by -0.17 eV from Γ to the zone's boundary. At the charge 0, r²SCAN+rVV10 has another shape or spin than HSE06, and rev-vdW-DF2 starts from that. In HSE06 the charge -1 is never the lowest (negative U).", "HSE06": -0.04, "screened hybrid": -0.23, "r²SCAN+rVV10": -0.55, "rev-vdW-DF2": -0.36}, {"member": "Ca_Pt in PtSe₂", "note": "HSE06's gap is 1.98 eV.", "HSE06": -0.01, "screened hybrid": 0.12, "r²SCAN+rVV10": 0.18, "rev-vdW-DF2": 0.26}, {"member": "Ca_Pd in PdSe₂", "note": "HSE06's gap is 2.21 eV.", "HSE06": 1.27, "screened hybrid": 1.16, "r²SCAN+rVV10": 1.06, "rev-vdW-DF2": 1.04}], "agreement": {"margin": 0.1, "all methods": {"on_each_member's_sign": {"agree": 3, "disagree": 0, "too_close_to_tell": 6}, "on_each_pair's_order": {"agree": 13, "disagree": 3, "too_close_to_tell": 20}}, "screened hybrid against HSE06": {"on_each_member's_sign": {"agree": 5, "disagree": 0, "too_close_to_tell": 4}, "on_each_pair's_order": {"agree": 15, "disagree": 0, "too_close_to_tell": 21}, "mean_difference": 0.02, "mean_absolute_difference_as_percent_of_the_mean_size": 31.8, "mean_absolute_difference_in_changes_between_members_as_percent_of_their_mean_size": 32.7}, "r²SCAN+rVV10 against HSE06": {"on_each_member's_sign": {"agree": 3, "disagree": 0, "too_close_to_tell": 6}, "on_each_pair's_order": {"agree": 21, "disagree": 3, "too_close_to_tell": 12}, "mean_difference": -0.0422, "mean_absolute_difference_as_percent_of_the_mean_size": 53.9, "mean_absolute_difference_in_changes_between_members_as_percent_of_their_mean_size": 53.3}, "rev-vdW-DF2 against HSE06": {"on_each_member's_sign": {"agree": 3, "disagree": 0, "too_close_to_tell": 6}, "on_each_pair's_order": {"agree": 17, "disagree": 3, "too_close_to_tell": 16}, "mean_difference": 0.01, "mean_absolute_difference_as_percent_of_the_mean_size": 51.0, "mean_absolute_difference_in_changes_between_members_as_percent_of_their_mean_size": 50.0}}}]}